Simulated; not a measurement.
{"formula": "RuIr6Zn", "space_group": "P4/mmm", "property": "Mössbauer parameters", "of": {"nucleus": "193Ir"}, "method": {"name": "r²SCAN", "program": "dft", "known_error": "These runs use's own PAW data, which differ from the ground state's."}, "notes": ["Spin–orbit coupling is left out, which can move the gradients at and beside Ir. In our tests it moved some heavy elements' by next to nothing, and Bi's in Bi₂Se₃ by over half."], "values": {"sites": {"Ir1": {"isomer_shift_mm_per_s": 0.49, "quadrupole_splitting_mm_per_s": -0.6, "Vzz_1e21_V_per_m2": -3.87, "asymmetry": 0, "Vzz_axis": "along c"}, "Ir2": {"isomer_shift_mm_per_s": -0.15, "quadrupole_splitting_mm_per_s": -1.42, "Vzz_1e21_V_per_m2": -9.22, "asymmetry": 0, "Vzz_axis": "along c"}, "Ir3": {"isomer_shift_mm_per_s": 0.23, "quadrupole_splitting_mm_per_s": -1.24, "Vzz_1e21_V_per_m2": -8.04, "asymmetry": 0.13, "Vzz_axis": "at right angles to c"}}, "mean_isomer_shift_mm_per_s": 0.21}, "structure": {"cell": {"a": 3.83, "c": 7.66}, "sites": [["Ru", "1a", 0, 0, 0], ["Ir", "1c", 0.5, 0.5, 0], ["Ir", "1d", 0.5, 0.5, 0.5], ["Ir", "4i", 0, 0.5, 0.2455], ["Zn", "1b", 0, 0, 0.5]], "relaxed_in": "r²SCAN", "starting_structure": "a calculated one from the Alexandria database"}, "ground_state": {"method": "r²SCAN", "program": "dft", "energy_above_hull_meV_per_atom": 35, "magnetic_order": "none"}, "notes_on_the_results": {"notes": ["The parameters are for atoms at rest. Velocities are for the γ ray of 73 keV. The splitting has the sign of eQVzz, for the ground level's tabulated quadrupole moment Q of +751 mb (Stone, IAEA, INDC(NDS)-0833, 2021). A site's number counts its element's sites in the structure's order.", "By Löwdin's projections in the DFT code, Ir1's d orbitals hold 7.86 electrons, and dxy + dx²−y² − (dxz + dyz)/2 − dz² is −0.01, with z along the axis of Vzz; Ir2's d orbitals hold 8.04 electrons, and dxy + dx²−y² − (dxz + dyz)/2 − dz² is +0.14, with z along the axis of Vzz; Ir3's d orbitals hold 7.93 electrons, and dxy + dx²−y² − (dxz + dyz)/2 − dz² is +0.05, with z along the axis of Vzz. These counts move charge from anions to cations, so they compare only between sites with like neighbours, and to about 0.03 electron. A positive imbalance makes Vzz more positive, but uneven p orbitals, which aren't counted, often outweigh it.", "The isomer shift is against Ir metal, from the density at the nucleus by a straight line that is fitted to the measured shifts of 7 sites. So few sites make the known error itself unsure, and five of them are complex ions, which we calculated in salts of our own choice."]}, "run_times": {"this_property": ["r²SCAN single point with electric field gradients (8 atoms, 3,388 k-points): 39 s on 4 vCPUs (Intel Xeon).", "r²SCAN single point with electric field gradients on a coarser k-mesh as a check (8 atoms, 1,690 k-points): 64 s on 4 vCPUs (Intel Xeon).", "r²SCAN single point (8 atoms, 810 k-points): 26 s on 4 vCPUs (AMD EPYC).", "Together these used 8.6 vCPU-minutes."]}}